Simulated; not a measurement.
{"subject": "A step of wet etching: the Si–Ge bond of Si(SiH₃)₂(OH)–GeH₃, attacked in water by water, with 3 further water molecules", "context": "The cluster is a free molecule that stands for one site of SiGe, with no lattice to hold it. The etchant is met in rinses and every aqueous bath. Clusters and etchants are crossed systematically, so this needn't be a workable etch, and one step's rate isn't a film's etch rate.", "cluster_smiles": "O[Si:1]([SiH3])([SiH3])[GeH3:2]", "etchant_smiles": "[OH2:3]", "numbered_atoms": "1 is the centre, 2 leaves it, and 3 or an atom like it attacks. Protons on N, O, S and halogens are free to move, so the names are of the starting forms.", "total_charge": 0, "method": {"search": "A learned potential (OrbMol-v2), with a correction for the solvent that we fitted to DFT, searched at random for the complexes, intermediates and saddles, with protons passing directly or by way of the other molecules. It kept only paths on which the named etchant breaks the named bond, though a water may bind the centre too, and which leave the cluster's other bonds whole. So an attack by another of the molecules, on another bond or on a capping group may be faster. Most of that search ran on a quicker network that we taught to copy the potential, which then refined the lowest. All structures are closed shells, so no path by way of radicals, or of the solid's own electrons and holes, was searched.", "structures_and_vibrations": "B3LYP-D4 in PySCF, in a C-PCM continuum of water with SMD's radii (but at least 2 Å for metals), then converged the lowest candidates, followed each saddle downhill to both its ends by relaxations in short steps, and gave the vibrations, by differences of its forces. Its basis is def2-SVP on H to F, and def2-TZVP on heavier atoms without the main groups' f functions, with diffuse functions on N, chalcogens and halogens. Every structure, vibration and energy here is from DFT or beyond. ", "energies": "Final energies are single points by PySCF, in the def2-TZVPD basis with density fitting, in SMD's continuum of water at 25 °C, with SMD18's radii for Br and I and at least 2 Å for each metal. Elements past Kr have def2's scalar-relativistic core potentials, and there is no other relativity, no spin–orbit coupling and no counterpoise correction. The second continuum is C-PCM, with 1.2 times the van der Waals radii (1.32 Å for H, and at least 2.4 Å for metals) and no surface tensions. The values in a vacuum are on the same structures. There most ions with two or more negative charges don't bind their last electrons, which only the basis holds in. CCSD(T) is a composite estimate of its basis limit in a vacuum, with ωB97M-V's solvation energy added: Hartree–Fock in quadruple zeta, MP2's correlation extrapolated from triple and quadruple zeta (both by PySCF), and Psi4's DLPNO-CCSD(T) less its local MP2 in triple zeta, with its normal cut-offs, but for a tight one on pairs and looser ones on triples. The bases are jun-cc-pV(n+d)Z for H, B to F and Al to Cl, cc-pwCVnZ for the d block, and aug-cc-pwCVnZ less its highest diffuse shell for the heavier p block, with core potentials from Cu on. The d block's outer cores and the heavier p block's d shells are correlated, and other cores are frozen. On 14 small reactions of ours, the local approximation was 0.014 eV (0.6% of their mean size) from canonical CCSD(T) on average, and at most 0.04 eV (3%), and bound every complex a little too weakly.", "charges_and_bond_orders": "Charges, Wiberg's bond orders (both in intrinsic atomic orbitals) and frontier levels are ωB97M-V's in SMD. Atoms are numbered by their lines in that point's own structure, and angles are in degrees.", "free_energies": "A free energy adds to each method's energy the zero-point and thermal terms of a rigid rotor and harmonic oscillator, with Grimme's free-rotor entropy for soft modes, at 1 mol/L. Each state is the lowest arrangement that was found for it, with no symmetry number or entropy of conformers, so values are for one bond. Changes of conformer and of hydrogen bonds, the moves of protons away from an intermediate's centre or within the reactants' and products' complexes, and a metal's uptake of water are all taken to be fast.", "barriers_and_rates": "The barrier is the largest rise in free energy along the path, from the separate reactants, their complex, or any intermediate that is reached before that rise's top. B3LYP-D4, with estimated thermal terms, judges which minima off the path are so reached. But where such a minimum seemed deep enough to raise the barrier, and its way in lay within about 30 kJ/mol of that top, ωB97M-V at 25 °C settles it for all methods. Every method's barrier is along the path that is lowest by ωB97M-V, which needn't be its own lowest. Rates are Eyring's, with no tunnelling or recrossing. The continuum is that of pure water at 25 °C at every temperature, which is a rough stand-in for a hot or concentrated bath, and its own entropy is counted in the energy. Bringing molecules together costs a gas's entropy here, so a barrier from the separate reactants probably grows too fast with temperature, by roughly 15 kJ/mol in 100 K, and these rates give no reliable activation energy."}, "known_errors": "These calculations missed their check against measurements, in every method. On 31 measured rates of molecules in water, ωB97M-V's barriers are 13 kJ/mol (17%) off on average, which is over a hundredfold in rate. It orders 49 of 53 clearly different pairs of molecules' rates rightly, but its differences are about as far off as the measured ones are large. Against 19 etch rates of Si, Ge and their compounds, each taken as one site's barrier, it's 27 kJ/mol (30%) off, and orders only 16 of 21 clear pairs rightly, so it doesn't predict selectivities. Its 22 activation energies are 30 kJ/mol (51%) too low on average. No molecule tested an oxidation, fluoride's attack on Si, or any bond of Si or Ge but Si–O, and nothing tested HfO₂, ZrO₂, a low-k film or any III–V compound but AlN. For bonds of Ge, ωB97M-V rightly makes SiGe slower than Si in TMAH, but with a barrier 40 kJ/mol (46%) too high. That of Ge in H₂O₂ is 57 (83%) too high, which wrongly makes it slower than Si there, though it really etches far faster. In our own tests, three new searches in place of the one, with an earlier and less thorough way of following them up, moved 102 barriers by 4 kJ/mol (6%) on average, 13 of them by over 10, and by at most 26. Converging and vibrating the structures again in a triple-zeta basis on every atom moved 21 smaller cases' barriers by 1.2 kJ/mol (1.4%) on average, and by at most 4. The forces leave out the grid's response. Adding it, on a finer grid, moved 34 structures' free energies by 0.3 kJ/mol on average (0.4% of a typical barrier), and by at most 3.", "separate_reactants": {"about": "The zero of every level is the cluster alone at 1 mol/L, and the etchant together with its waters at 13.8 mol/L, which is pure water's 55.3 shared among such clusters, each in the continuum.", "cluster": {"centre": "Si2", "centre's_charge": 0.56, "centre's_neighbours": [{"atoms": "Si2–Ge5", "group": "GeH₃, which leaves", "length_ang": 2.4, "bond_order": 0.94, "charge": 0.2}, {"atoms": "Si2–O1", "group": "OH", "length_ang": 1.681, "bond_order": 0.74, "charge": -0.9, "hydrogen_bonds_accepted": 0, "angle_from_the_leaving_atom": 111}, {"atoms": "Si2–Si3", "group": "SiH₃", "length_ang": 2.354, "bond_order": 0.95, "charge": 0.36, "angle_from_the_leaving_atom": 109}, {"atoms": "Si2–Si4", "group": "SiH₃", "length_ang": 2.345, "bond_order": 0.97, "charge": 0.39, "angle_from_the_leaving_atom": 110}], "highest_filled_eV": -9.168, "lowest_empty_eV": 0.744}, "etchant_with_its_waters": {"molecules": "4 H₂O", "highest_filled_eV": -11.552}}, "mechanism": "direct: no adduct of the new group was found to lie on the path", "lowest_path_found": [{"point": "the reactants' complex", "molecules": "GeSi₃H₁₀O + 4 H₂O", "free_energy_at_25_C_kJ_per_mol": {"ωB97M-V": 11.9, "PBE0-D3(BJ)": 5.5, "r²SCAN-D4": 7.2, "LC-ωPBE-D3(BJ)": 9.9, "ωB97M-V in C-PCM": 15.5}, "energy_without_thermal_terms_by_ωB97M-V_kJ_per_mol": -34.3, "centre": "Si2", "centre's_charge": 0.54, "centre's_neighbours": [{"atoms": "Si2–Ge5", "group": "GeH₃, which leaves", "length_ang": 2.404, "bond_order": 0.94, "charge": 0.18}, {"atoms": "Si2–O1", "group": "OH", "length_ang": 1.674, "bond_order": 0.75, "charge": -0.89, "hydrogen_bonds_accepted": 1, "angle_from_the_leaving_atom": 112}, {"atoms": "Si2–Si3", "group": "SiH₃", "length_ang": 2.347, "bond_order": 0.97, "charge": 0.39, "angle_from_the_leaving_atom": 109}, {"atoms": "Si2–Si4", "group": "SiH₃", "length_ang": 2.353, "bond_order": 0.96, "charge": 0.37, "angle_from_the_leaving_atom": 108}]}, {"point": "saddle 1", "what": "Between the two ends of its descents, Si2–O8 forms, Si2–Ge5 breaks and H25 moves from O8 to O9.", "unstable_mode_per_cm": "366i", "that_mode_mostly_changes": ["O8–H25", "O9–H25"], "free_energy_at_25_C_kJ_per_mol": {"ωB97M-V": 74.3, "PBE0-D3(BJ)": 69.3, "r²SCAN-D4": 64.0, "LC-ωPBE-D3(BJ)": 80.2, "ωB97M-V in C-PCM": 78.5}, "energy_without_thermal_terms_by_ωB97M-V_kJ_per_mol": 30.6, "note": "By ωB97M-V, with the thermal terms, it lies under a neighbouring minimum, and so is no barrier from that side.", "centre": "Si2", "centre's_charge": 0.8, "centre's_neighbours": [{"atoms": "Si2–Ge5", "group": "GeH₃, which leaves", "length_ang": 2.661, "bond_order": 0.62, "charge": -0.09}, {"atoms": "Si2–O1", "group": "OH", "length_ang": 1.713, "bond_order": 0.66, "charge": -0.86, "hydrogen_bonds_accepted": 1, "angle_from_the_leaving_atom": 89}, {"atoms": "Si2–Si3", "group": "SiH₃", "length_ang": 2.343, "bond_order": 0.94, "charge": 0.33, "angle_from_the_leaving_atom": 86}, {"atoms": "Si2–Si4", "group": "SiH₃", "length_ang": 2.346, "bond_order": 0.94, "charge": 0.34, "angle_from_the_leaving_atom": 87}, {"atoms": "Si2–O8", "group": "OH", "length_ang": 1.855, "bond_order": 0.44, "charge": -0.82, "hydrogen_bonds_accepted": 1, "angle_from_the_leaving_atom": 177}], "other_changing_bonds": [{"atoms": "O8–H25", "length_ang": 1.293, "bond_order": 0.35}, {"atoms": "O9–H25", "length_ang": 1.14, "bond_order": 0.49}]}, {"point": "intermediate 1", "what": "an intermediate with the bond broken and a new group on the centre", "molecules": "Si₃H₈O₂ + GeH₃⁻ + H₃O⁺ + 2 H₂O", "free_energy_at_25_C_kJ_per_mol": {"ωB97M-V": 74.8, "PBE0-D3(BJ)": 73.4, "r²SCAN-D4": 65.7, "LC-ωPBE-D3(BJ)": 91.4, "ωB97M-V in C-PCM": 81.2}, "energy_without_thermal_terms_by_ωB97M-V_kJ_per_mol": 31.3, "centre": "Si2", "centre's_charge": 1.02, "centre's_neighbours": [{"atoms": "Si2–Ge5", "group": "GeH₃, which leaves", "length_ang": 4.18, "bond_order": 0, "charge": -0.34}, {"atoms": "Si2–O1", "group": "OH", "length_ang": 1.669, "bond_order": 0.74, "charge": -0.87, "hydrogen_bonds_accepted": 1, "angle_from_the_leaving_atom": 45}, {"atoms": "Si2–Si3", "group": "SiH₃", "length_ang": 2.345, "bond_order": 0.95, "charge": 0.36, "angle_from_the_leaving_atom": 149}, {"atoms": "Si2–Si4", "group": "SiH₃", "length_ang": 2.358, "bond_order": 0.94, "charge": 0.33, "angle_from_the_leaving_atom": 74}, {"atoms": "Si2–O8", "group": "OH", "length_ang": 1.679, "bond_order": 0.72, "charge": -0.87, "hydrogen_bonds_accepted": 1, "angle_from_the_leaving_atom": 99}]}, {"point": "saddle 2", "what": "Between the two ends of its descents, H26 moves from O8 to Ge5.", "unstable_mode_per_cm": "853i", "that_mode_mostly_changes": ["O8–H26", "Ge5–H26"], "free_energy_at_25_C_kJ_per_mol": {"ωB97M-V": 69.8, "PBE0-D3(BJ)": 68.7, "r²SCAN-D4": 58.3, "LC-ωPBE-D3(BJ)": 83.0, "ωB97M-V in C-PCM": 72.3}, "energy_without_thermal_terms_by_ωB97M-V_kJ_per_mol": 32.0, "note": "By ωB97M-V, with the thermal terms, it lies under a neighbouring minimum, and so is no barrier from that side.", "centre": "Si2", "centre's_charge": 1.03, "centre's_neighbours": [{"atoms": "Si2–Ge5", "group": "GeH₃, which leaves", "length_ang": 4.154, "bond_order": 0, "charge": -0.17}, {"atoms": "Si2–O1", "group": "OH", "length_ang": 1.672, "bond_order": 0.74, "charge": -0.86, "hydrogen_bonds_accepted": 1, "angle_from_the_leaving_atom": 59}, {"atoms": "Si2–Si3", "group": "SiH₃", "length_ang": 2.348, "bond_order": 0.96, "charge": 0.37, "angle_from_the_leaving_atom": 141}, {"atoms": "Si2–Si4", "group": "SiH₃", "length_ang": 2.356, "bond_order": 0.93, "charge": 0.34, "angle_from_the_leaving_atom": 102}, {"atoms": "Si2–O7", "group": "OH", "length_ang": 1.671, "bond_order": 0.74, "charge": -0.86, "hydrogen_bonds_accepted": 1, "angle_from_the_leaving_atom": 58}], "other_changing_bonds": [{"atoms": "Ge5–H26", "length_ang": 1.924, "bond_order": 0.47}, {"atoms": "O8–H26", "length_ang": 1.183, "bond_order": 0.45}]}, {"point": "the products' complex", "molecules": "Si₃H₈O₂ + GeH₄ + 3 H₂O", "free_energy_at_25_C_kJ_per_mol": {"ωB97M-V": -61.1, "PBE0-D3(BJ)": -44.9, "r²SCAN-D4": -56.8, "LC-ωPBE-D3(BJ)": -55.1, "ωB97M-V in C-PCM": -57.4}, "energy_without_thermal_terms_by_ωB97M-V_kJ_per_mol": -95.2, "centre": "Si2", "centre's_charge": 1.05, "centre's_neighbours": [{"atoms": "Si2–Ge5", "group": "GeH₄, which leaves", "length_ang": 4.388, "bond_order": 0, "charge": 0.38}, {"atoms": "Si2–O1", "group": "OH", "length_ang": 1.652, "bond_order": 0.77, "charge": -0.92, "hydrogen_bonds_accepted": 0}, {"atoms": "Si2–Si3", "group": "SiH₃", "length_ang": 2.354, "bond_order": 0.94, "charge": 0.33}, {"atoms": "Si2–Si4", "group": "SiH₃", "length_ang": 2.355, "bond_order": 0.93, "charge": 0.32}, {"atoms": "Si2–O7", "group": "OH", "length_ang": 1.665, "bond_order": 0.75, "charge": -0.89, "hydrogen_bonds_accepted": 1}]}], "barrier": {"at_25_C_kJ_per_mol": {"ωB97M-V": 74.8, "PBE0-D3(BJ)": 73.4, "r²SCAN-D4": 65.7, "LC-ωPBE-D3(BJ)": 91.4, "ωB97M-V in C-PCM": 81.2}, "range_over_the_methods_kJ_per_mol": 25.7, "that_range_as_percent_of_ωB97M-V's_barrier": 34, "by_ωB97M-V_it_runs": "from the separate reactants to intermediate 1", "its_parts_by_ωB97M-V_kJ_per_mol": {"energy_in_a_vacuum": 67.4, "the_continuum": -36.1, "zero_point_energy": 0.8, "thermal_enthalpy": -0.5, "minus_T_times_entropy": 43.2}, "the_same_rise_by_the_structures'_B3LYP-D4_kJ_per_mol": 76.2}, "rates": [{"celsius": 25, "barrier_by_ωB97M-V_kJ_per_mol": 74.8, "log10_of_the_rate_per_second_in_pure_water": {"ωB97M-V": -0.3, "PBE0-D3(BJ)": -0.1, "r²SCAN-D4": 1.3, "LC-ωPBE-D3(BJ)": -3.2, "ωB97M-V in C-PCM": -1.4}}, {"celsius": 80, "barrier_by_ωB97M-V_kJ_per_mol": 83.6, "log10_of_the_rate_per_second_in_pure_water": {"ωB97M-V": 0.5, "PBE0-D3(BJ)": 0.7, "r²SCAN-D4": 1.9, "LC-ωPBE-D3(BJ)": -1.9, "ωB97M-V in C-PCM": -0.4}}, {"celsius": 160, "barrier_by_ωB97M-V_kJ_per_mol": 97.2, "log10_of_the_rate_per_second_in_pure_water": {"ωB97M-V": 1.2, "PBE0-D3(BJ)": 1.5, "r²SCAN-D4": 2.4, "LC-ωPBE-D3(BJ)": -0.7, "ωB97M-V in C-PCM": 0.6}}], "net_reaction": {"about": "That bond's reaction with the neutral reagent, between separate molecules in the continuum with no explicit water, each at 1 mol/L but for water, which is pure. Against eight measured equilibria, ωB97M-V's net reactions are 28 kJ/mol (109%) too favourable for the four in which HF replaces a borate's OH, and 6 (47%) off on average for the rest.", "smiles": "O + O[Si]([SiH3])([SiH3])[GeH3] >> O[Si](O)([SiH3])[SiH3] + [GeH4]", "free_energy_at_25_C_kJ_per_mol": {"ωB97M-V": -83.2, "PBE0-D3(BJ)": -65.1, "r²SCAN-D4": -77.9, "LC-ωPBE-D3(BJ)": -73.6, "CCSD(T)": -77.4, "ωB97M-V in C-PCM": -87.6}, "energy_without_thermal_terms_by_ωB97M-V_kJ_per_mol": -66.4}, "other_saddles_or_held_points": {"about": "These are the structures' own B3LYP-D4 energies, with no thermal terms, above the reactants' complex. None is on the paths above.", "list": [{"between": ["the reactants' complex", "an adduct"], "is_a_saddle": true, "energy_kJ_per_mol": 81.6, "changing_bonds_ang": ["Si–Ge 2.67", "Si–O 1.85", "O–H 1.29", "O–H 1.14"]}, {"between": ["intermediate 1", "an intermediate with the bond broken and a new group on the centre"], "is_a_saddle": true, "energy_kJ_per_mol": 92.0, "changing_bonds_ang": ["O–H 1.25", "O–H 1.17"]}, {"between": ["intermediate 1", "an adduct"], "is_a_saddle": true, "energy_kJ_per_mol": 94.1, "changing_bonds_ang": ["Si–Ge 3.26", "O–H 1.25", "O–H 1.17"]}, {"between": ["the reactants' complex", "an adduct"], "is_a_saddle": true, "energy_kJ_per_mol": 95.9, "changing_bonds_ang": ["Si–Ge 2.54", "Si–O 1.87"]}, {"between": ["the reactants' complex", "an intermediate with the bond broken and a new group on the centre"], "is_a_saddle": true, "energy_kJ_per_mol": 122.5, "changing_bonds_ang": ["Si–Ge 3.63"]}]}, "starts_in_the_search": 9563, "series": ["Si(OH)–GeH₃, with SiH₃ or GeH₃ on the centre, in which what changes is the number of GeH₃ groups on the centre", "Si(SiH₃)₂(OH)–GeH₃ with each etchant"], "structures_ang": {"the separate cluster": ["O -1.982 -0.165 -0.846", "Si -0.429 -0.033 -0.214", "Si 0.600 -2.144 -0.056", "Si 0.759 1.325 -1.713", "Ge -0.472 0.991 1.957", "H -2.630 -0.680 -0.341", "H -0.190 -3.050 0.821", "H 0.728 -2.783 -1.394", "H 1.961 -1.992 0.527", "H 0.803 0.715 -3.069", "H 0.138 2.673 -1.819", "H 2.151 1.479 -1.215", "H 0.954 1.070 2.539", "H -1.346 0.171 2.931", "H -1.046 2.422 1.889"], "the reactants' complex": ["O -0.624 1.201 0.357", "Si 0.256 0.861 -1.025", "Si 2.044 2.381 -1.053", "Si -1.088 1.102 -2.941", "Ge 1.150 -1.371 -1.001", "O 0.594 -1.777 2.875", "O 0.620 0.959 2.784", "O -2.811 -0.227 0.745", "O -1.684 -2.552 1.569", "H -1.473 0.684 0.497", "H 2.904 2.113 -2.236", "H 1.561 3.786 -1.124", "H 2.870 2.231 0.176", "H -2.239 0.159 -2.892", "H -0.287 0.803 -4.158", "H -1.626 2.485 -3.056", "H 0.038 -2.441 -0.953", "H 1.975 -1.609 -2.286", "H 2.085 -1.601 0.207", "H 1.326 -2.067 2.309", "H 0.644 -0.788 2.856", "H 1.514 1.325 2.697", "H 0.192 1.120 1.908", "H -2.447 -1.108 1.027", "H -3.272 -0.397 -0.091", "H -1.367 -2.994 0.766", "H -0.856 -2.278 2.042"], "saddle 1": ["O 0.595 -1.203 -1.384", "Si 1.027 -0.243 -0.033", "Si -0.483 0.146 1.716", "Si 3.237 0.467 0.303", "Ge 1.685 -2.471 1.264", "O -2.066 -1.129 -2.077", "O -3.405 2.476 0.127", "O 0.490 1.254 -0.987", "O -1.819 1.451 -1.721", "H 0.857 -2.134 -1.315", "H -1.134 1.491 1.757", "H 0.239 -0.032 3.006", "H -1.582 -0.860 1.680", "H 4.212 -0.548 -0.186", "H 3.604 1.766 -0.337", "H 3.456 0.619 1.769", "H 2.193 -3.626 0.324", "H 2.835 -2.402 2.328", "H 0.561 -3.211 2.074", "H -1.117 -1.267 -1.834", "H -2.575 -1.596 -1.396", "H -2.948 2.504 0.984", "H -3.647 3.398 -0.056", "H 1.017 1.432 -1.783", "H -0.741 1.393 -1.356", "H -2.081 0.487 -1.859", "H -2.411 1.840 -1.008"], "intermediate 1": ["O 0.071 0.933 -0.352", "Si -1.406 0.580 0.341", "Si -3.025 1.327 -1.183", "Si -1.511 1.482 2.517", "Ge 2.527 0.743 1.748", "O 3.272 -1.363 -1.248", "O -0.749 -2.444 -1.868", "O -1.629 -1.083 0.405", "O 1.013 -0.620 -2.216", "H 0.860 0.956 0.304", "H -2.828 0.656 -2.496", "H -2.907 2.796 -1.373", "H -4.391 1.017 -0.687", "H -0.884 2.829 2.552", "H -0.827 0.596 3.495", "H -2.937 1.612 2.923", "H 3.539 1.871 2.239", "H 3.679 -0.237 1.202", "H 2.395 0.012 3.157", "H 3.322 -2.319 -1.084", "H 3.375 -0.949 -0.364", "H -1.180 -2.059 -1.069", "H -1.439 -2.468 -2.550", "H 0.659 0.057 -1.544", "H -1.255 -1.575 1.154", "H 0.341 -1.400 -2.165", "H 1.913 -0.949 -1.840"], "saddle 2": ["O 0.150 0.171 1.437", "Si 0.633 1.278 0.280", "Si -1.060 2.903 0.225", "Si 2.812 2.014 0.791", "Ge 1.193 -2.800 -0.275", "O -2.381 -0.949 1.423", "O 0.628 0.590 -1.243", "O -1.843 -2.373 -0.729", "O -1.660 -0.390 -2.463", "H 0.728 -0.598 1.603", "H -2.344 2.278 -0.187", "H -0.703 3.967 -0.749", "H -1.223 3.513 1.570", "H 3.269 3.011 -0.212", "H 3.751 0.860 0.782", "H 2.839 2.643 2.138", "H 1.682 -2.208 1.118", "H 2.077 -1.859 -1.204", "H 2.094 -4.093 -0.316", "H -2.106 -1.899 0.123", "H -2.524 -1.443 2.245", "H -0.867 0.049 -2.076", "H 1.270 -0.121 -1.429", "H -1.500 -0.518 1.526", "H -1.838 -1.646 -1.432", "H -0.700 -2.636 -0.575", "H -2.378 0.255 -2.370"], "the products' complex": ["O -0.650 0.954 -1.015", "Si 0.779 0.124 -1.021", "Si 2.451 1.752 -0.717", "Si 0.978 -1.147 -2.994", "Ge -1.819 1.473 2.247", "O -2.834 -0.634 -0.994", "O 0.844 -1.008 0.198", "O 1.647 -0.141 2.607", "O -1.422 -2.595 0.304", "H -1.492 0.422 -1.040", "H 2.488 2.686 -1.874", "H 2.198 2.544 0.517", "H 3.787 1.109 -0.597", "H 2.293 -1.842 -3.054", "H 0.858 -0.280 -4.197", "H -0.095 -2.178 -3.056", "H -2.374 1.792 3.649", "H -0.426 2.112 2.102", "H -1.711 -0.049 2.078", "H -3.485 -0.271 -0.374", "H -2.426 -1.401 -0.518", "H -2.766 2.052 1.184", "H 1.121 -0.704 1.105", "H 1.273 0.743 2.756", "H 2.608 -0.006 2.623", "H -0.559 -2.117 0.307", "H -1.268 -3.391 -0.226"]}, "run_times": ["search by a learned potential (OrbMol-v2) plus a model of solvation (27 atoms): 775 s on 32 vCPUs (AMD EPYC).", "convergence of saddles, with the descents to their ends, by B3LYP-D4 in C-PCM water, in PySCF, 9 runs (27 atoms): 722 to 2,056 s each on 8 vCPUs (AMD EPYC, Intel Xeon).", "relaxation of the lowest candidates by B3LYP-D4 in C-PCM water, in PySCF, 4 runs (27 atoms): 47 to 487 s each on 8 vCPUs (AMD EPYC).", "vibrations by B3LYP-D4 in C-PCM water, in PySCF, 6 runs (15 to 27 atoms): 145 to 1,194 s each on 16 vCPUs (AMD EPYC, Intel Xeon).", "def2-TZVPD single points in PySCF, in four functionals in SMD water, and in ωB97M-V also in C-PCM and a vacuum, 16 runs (3 to 27 atoms): 18 to 1,030 s each on 4 vCPUs (AMD EPYC, Intel Xeon).", "search by a learned potential (OrbMol-v2) plus a model of solvation, 3 runs (12 to 15 atoms): 24 to 287 s each on 16 vCPUs (AMD EPYC).", "relaxation of the lowest candidates by B3LYP-D4 in C-PCM water, in PySCF, 5 runs (3 to 15 atoms): 17 to 133 s each on 4 vCPUs (AMD EPYC).", "vibrations by B3LYP-D4 in C-PCM water, in PySCF, 4 runs (3 to 13 atoms): 7 to 368 s each on 4 vCPUs (AMD EPYC, Intel Xeon).", "search by a learned potential (OrbMol-v2) plus a model of solvation, 2 runs (3 to 5 atoms): 10 to 15 s each on 4 vCPUs (AMD EPYC)."]}